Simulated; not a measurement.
{"formula": "Ni2ZrSn", "space_group": "Fm-3m", "property": "phonon-limited electrical resistivity", "method": {"name": "Harmonic phonons and their coupling to the electrons by linear response in r²SCAN, without spin–orbit coupling, and then the Boltzmann equation, whose result our own script scales to the converged plasma energy", "program": "dft", "known_error": "In our tests it gave 0.35 to 1.6 times the measured resistivities of 37 compounds, and typically 0.85 times."}, "notes": ["The mesh of phonons stands for a supercell 13 Å wide. The electrons' smearing of 0.4 eV, with which the phonons were calculated, can hide a weak charge-density wave. For the sums over the Fermi surface, the phonons and their coupling were interpolated onto a much denser mesh.", "In our tests on 20 superconductors, λ in r²SCAN was typically 1.5 times the value inferred from experiment.", "The remaining notes are on the crystal's structure and ground state.", "A real form can lie above another if it is made at high pressure or temperature. DFT can also misrank two forms, as r²SCAN puts rutile above anatase, and hcp Co above bcc."], "caution": "Some of these results are doubtful; see the notes after them.", "values": {"resistivity_300K_microohm_cm": 56, "resistivity_rise_300K_percent_per_K": 0.34, "resistivity_77K_microohm_cm": 12, "resistivity_of_8nm_wire_along_best_of_three_axes_300K_microohm_cm": 70, "current_weighted_mean_free_path_300K_nm": 2.8, "drude_lifetime_300K_fs": 5.5, "electronic_thermal_conductivity_by_wiedemann_franz_300K_W_per_m_K": 13, "plasma_energy_eV": 4.0, "root_mean_square_fermi_speed_1e6_m_per_s": 0.44, "states_of_both_spins_at_fermi_level_per_eV_per_atom": 0.49, "electron_phonon_coupling_lambda": 0.75, "transport_electron_phonon_coupling": 0.79, "phonon_energy_below_which_half_of_the_transport_coupling_lies_meV": 7.7, "phonon_energy_below_which_half_of_the_resistivity_at_77K_lies_meV": 7.3}, "structure": {"cell": {"a": 6.264}, "sites": [["Ni", "8c", 0.25, 0.25, 0.25], ["Zr", "4a", 0, 0, 0], ["Sn", "4b", 0.5, 0.5, 0.5]], "relaxed_in": "r²SCAN", "starting_structure": "a measured one from the Crystallography Open Database"}, "ground_state": {"method": "r²SCAN", "program": "dft", "energy_above_hull_meV_per_atom": 76, "magnetic_order": "none"}, "notes_on_the_results": {"notes": ["In μΩ cm, the resistivity is 1207 times the transport coupling, λ_tr, over the square of the plasma energy in eV, times 0.99 for how fully 300 K excites the phonons, and times 0.95 for the rest: the current favours the states that scatter least, and the bands change within kT of the Fermi level. The rise with temperature and the value at 77 K are by Ziman's formula, which at 77 K lay 10 to 80% above the full Boltzmann equation in our tests.", "The mean free path is so short that a real crystal's resistivity would begin to saturate, below the value given. The wire is a square one along an edge of the cubic cell, whose walls scatter every electron diffusely. Wires in other directions may differ: in our two tests on cubic metals, they gave up to 7% more in NiAl, and about twice as much in ReO₃.", "The mean free path isn't scaled to the converged plasma energy, and its convergence with the mesh for the Fermi surface wasn't checked. With an eighth of the points on the mesh for the Fermi surface, the resistivity comes out within 1%, and the wire's differs by under 1%. The full mesh's density of states is within 3% of the converged one. The phonons' own mesh wasn't refined. The phonons were calculated directly at none of the wavevectors that would double the primitive cell, so an instability there could be missed.", "The remaining notes are on the crystal's structure and ground state.", "Another structure of this formula, one from Alexandria in space group P6_3/mmc, lies 31 meV per atom below the crystal."]}, "run_times": {"this_property": ["r²SCAN single point (4 atoms, 5×5×5 k-mesh): 3 s on 4 vCPUs (Intel Xeon).", "r²SCAN relaxation, 2 runs (4 atoms, 2 steps): 4 s (9×9×9 k-mesh) and 10 s (15×15×15 k-mesh) on 4 vCPUs (Intel Xeon).", "r²SCAN DFPT electron–phonon coupling with its ground state, Boltzmann resistivity and Eliashberg equations (4 atoms, 9×9×9 k-mesh, 3×3×3 q-mesh, 22×22×22 fine k- and q-mesh): 10 min on 16 vCPUs (Intel Xeon).", "Together these used 2.8 vCPU-hours."]}}